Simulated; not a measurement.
{"formula": "CePt2GeSi", "space_group": "P4/nmm", "property": "orbital make-up of the electronic states", "method": {"name": "r²SCAN, with Löwdin's projections of the states", "program": "our DFT code", "known_error": "In our tests on 61 crystals, our DFT code and VASP agreed within 0.05 eV on a centre and 1 point on a share nine times in ten, but another choice of orbitals often changes a share by 10 to 60% of itself, and typically moves a centre by 0.1 eV, or by 0.3 for an early metal's d and 0.7 for a metal's p."}, "notes": ["Our DFT code projects the states on free atoms' orbitals, made orthogonal by Löwdin's method, and our own script averages over energy, so counts and shares are approximate.", "A shell's centre is the mean energy of the middle 80% of its filled states, over all its element's atoms, and its marks are the means around their 10% and 90% points. Its count includes its share of the bonds, so a formally empty shell has one too.", "Energies are from the Fermi level, and states are counted down to −12 eV, or −17 for Ce 5d, Ge 4s, Ge 4p and Si 3p. A shell may have gaps between its marks, so its centre is a mean and needn't be a level. Weight in a distant band can pull a mark far out, and the centre too.", "Densities of states are of both spins, and are converged to about 5%, except beside narrow peaks and in dips. Those at the Fermi level are averaged over about 0.1 eV, so beside a steep edge they take in its tail.", "The rest of the states lies in shells that aren't named, such as most elements' outer s, or in no orbital, as between the atoms. Most metals' empty p shells aren't projected on, so their neighbours' counts and shares take in part of that weight.", "The d shell of Ce is wide enough to take in part of the neighbours' states, so its weight in the filled states and at the Fermi level can be too high.", "These states are calculated without spin–orbit coupling, which would split Ce 4f and Pt 5d.", "The remaining notes are on the crystal's structure and ground state.", "r²SCAN leaves the 4f electron of trivalent Ce at the Fermi level, which can make an insulator a metal. A partly filled 4f shell has several states in r²SCAN, and a calculation can end in one that is up to 0.1 eV per atom above the lowest.", "r²SCAN can give a metal moments that are too large, or that the real one lacks, and can choose the wrong order."], "structure": {"origin_choice": 2, "cell": {"a": 4.332, "c": 9.834}, "sites": [["Ce", "2c", 0.25, 0.25, 0.2532], ["Pt", "2a", 0.75, 0.25, 0], ["Pt", "2c", 0.25, 0.25, 0.6331], ["Ge", "2b", 0.75, 0.25, 0.5], ["Si", "2c", 0.25, 0.25, 0.8758]], "relaxed_in": "r²SCAN", "starting_structure": "a calculated one from the Open Quantum Materials Database"}, "values": {"filled_shells": {"Ce 5d": {"electrons_per_atom": 2.2, "centre_eV": -2.97, "lower_mark_eV": -8.3, "upper_mark_eV": -0.4}, "Ce 4f": {"electrons_per_atom": 1.2, "centre_eV": -0.51, "lower_mark_eV": -2.4, "upper_mark_eV": -0.1}, "Pt 5d": {"electrons_per_atom": 8.9, "centre_eV": -4.18, "lower_mark_eV": -6.2, "upper_mark_eV": -2.1}, "Ge 4s": {"electrons_per_atom": 1.4, "centre_eV": -9.16, "lower_mark_eV": -11.5, "upper_mark_eV": -2.6}, "Ge 4p": {"electrons_per_atom": 2.7, "centre_eV": -3.92, "lower_mark_eV": -7.6, "upper_mark_eV": -0.8}, "Si 3p": {"electrons_per_atom": 2.8, "centre_eV": -4.07, "lower_mark_eV": -6.4, "upper_mark_eV": -0.6}}, "states_at_the_fermi_level_per_eV_per_atom": 0.61, "mean_states_per_eV_per_atom_in_ranges_from_the_fermi_level": {"−1.5 to 0 eV": 0.61, "−0.3 to 0 eV": 0.66, "0 to 0.3 eV": 0.55, "0 to 1.5 eV": 1.65}, "shares_at_the_fermi_level_percent": {"Ce 4f": 28, "Pt 5d": 21, "Ce 5d": 19, "Si 3p": 14, "Ge 4p": 8, "Ge 4s": 3, "the rest": 7}, "states_at_the_fermi_level_per_eV_per_atom_of_its_element": {"Ce 5d": 0.58, "Ce 4f": 0.86, "Pt 5d": 0.32, "Ge 4s": 0.088, "Ge 4p": 0.24, "Si 3p": 0.43}}, "ground_state": {"method": "r²SCAN", "program": "our DFT code", "energy_above_hull_meV_per_atom": 0, "magnetic_order": "antiferromagnetic"}, "notes_on_the_results": {"notes": ["Within 1.5 eV of the Fermi level the density of states, per eV and atom and averaged over about 0.1 eV, is highest (4.49) at +1.40 eV. Within 1.5 eV of the Fermi level it is lowest (0.41) at −1.15 eV."]}, "run_times": {"this_property": ["Our DFT code, r²SCAN single point with density of states (20 atoms, 144 k-points, 847-point k-mesh for the density of states, spin-polarised): 5.1 min on 16 vCPUs (Intel Xeon)."]}}